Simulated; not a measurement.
{"formula": "CdNp4O12", "space_group": "P-1", "property": "effective masses", "method": {"name": "r²SCAN without spin–orbit coupling or phonons, as the bare bands' conductivity masses, averaged over each edge's carriers at 300 K", "program": "The DFT code and BoltzTraP2 26.3.1"}, "notes": ["A carrier's mass is the harmonic mean over directions.", "The distance to the next band is the least at one k-point, among the states within 0.1 eV of the edge.", "A density-of-states mass is that of one band with both spins which would hold as many carriers.", "The moments are held in their order, which a real crystal may have lost at 300 K. Another order, even of nearly the same energy, can halve or double a heavy mass.", "In reality an actinide's 5f bands are much changed by spin–orbit coupling and by correlation, which are left out, so the figures for any edge that is made of them are only a rough guide.", "Coordinates of k are in the reciprocal axes of the conventional cell.", "The remaining notes are on the crystal's structure and ground state.", "A partly filled 5f shell has several states in r²SCAN, and a calculation can end in one that is up to 0.1 eV per atom above the lowest, with another gap and another ranking of the magnetic orders. An order of the 5f electrons can distort a crystal far more here than it really does: in our tests it strained a cubic one by 3.5%.", "The ground state's moments on neptunium are the spins alone, without the orbital moments that spin–orbit coupling brings. The real moments on neptunium, and their order, may be quite different, or they may vanish.", "r²SCAN puts the filled 5f levels of neptunium too high and the empty ones too low, so the real gap may be much wider than r²SCAN's, as it was by 1.5 to 2 eV in our tests of three dioxides.", "With spin–orbit coupling a gap in r²SCAN is usually too narrow, so it needn't be nearer the real one than the gap without.", "r²SCAN can choose the wrong magnetic order, or give one to a crystal that really has none."], "caution": "Some of these results are doubtful; see the notes after them.", "values": {"electron_mass_mₑ": 5.4, "electron_masses_by_direction_mₑ": {"at 2° from [110]": 2.9, "at 5° from [011]": 6.6, "at 4° from [101]": 18}, "electron_density_of_states_mass_mₑ": 3.7, "effective_density_of_conduction_states_at_300_K_per_cm3": 1.8e+20, "conduction_bottom_at": "Γ", "distance_to_the_next_conduction_band_of_its_spin_eV": 0.02, "distance_to_the_conduction_bottom_of_the_other_spin_eV": 0.06, "hole_mass_mₑ": 15, "hole_masses_by_direction_mₑ": {"at 8° from [111]": 9.6, "at 12° from [11−1]": 15, "at 13° from [1−10]": 37}, "hole_density_of_states_mass_mₑ": 8.8, "effective_density_of_valence_states_at_300_K_per_cm3": 6.5e+20, "valence_top_at": "near k = (0.24, 0.18, 0.25)", "distance_to_the_next_valence_band_of_its_spin_eV": 0.01, "distance_to_the_valence_top_of_the_other_spin_eV": 0.84}, "structure": {"cell": {"a": 7.031, "b": 7.087, "c": 7.141, "alpha": 109.73, "beta": 108.53, "gamma": 108.59}, "sites": [["Cd", "1a", 0, 0, 0], ["Np", "1b", 0, 0, 0.5], ["Np", "1c", 0, 0.5, 0], ["Np", "1d", 0.5, 0, 0], ["Np", "1h", 0.5, 0.5, 0.5], ["O", "2i", 0.0017, 0.6848, 0.2631], ["O", "2i", 0.1814, 0.3808, 0.1749], ["O", "2i", 0.2168, 0.0122, 0.8248], ["O", "2i", 0.252, 0.1761, 0.4783], ["O", "2i", 0.3186, 0.81, 0.0812], ["O", "2i", 0.4238, 0.6883, 0.6894]], "relaxed_in": "r²SCAN", "starting_structure": "a calculated one from the Alexandria database"}, "ground_state": {"method": "r²SCAN", "program": "dft", "energy_above_hull_meV_per_atom": 48, "magnetic_order": "ferrimagnetic"}, "notes_on_the_results": {"notes": ["Spin–orbit coupling, which is left out, takes much of r²SCAN's gap, so the real masses may be far from these, and even several times lighter.", "HSE06 puts the conduction bottom at zone-boundary point k = (0.5, −0.5, 0), so the electrons' masses may differ from these.", "HSE06 puts the valence top at zone-boundary point k = (0.5, −0.5, 0.5), so the holes' masses may differ from these.", "The gap of these bands, 0.98 eV, is well under HSE06's, 2.91, so their edges may be other states than the real ones, or have other shapes.", "The remaining notes are on the crystal's structure and ground state.", "The crystal's relaxation began in space group Immm with 17 atoms in the primitive cell, and didn't keep that symmetry."], "on_the_method": {"known_error": "We have no test on magnets or on bands as narrow as its electrons' and holes', whose masses depend strongly on the functional, and whose real carriers often hop as small polarons."}}, "run_times": {"this_property": ["r²SCAN single point with band energies, 6 runs (17 atoms, 180 k-points, spin-polarised): from 2.9 min (bands at 320 k-points) to 6.0 min (bands at 306 k-points) on 16 vCPUs (Intel Xeon), summing to 26 min.", "BoltzTraP2, band interpolation and Boltzmann transport (17 atoms, 16 bands, 385 irreducible k-points): 9 s on 4 vCPUs (AMD EPYC).", "Together these used 6.8 vCPU-hours."]}}